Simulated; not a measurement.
{"formula": "BiVO4", "space_group": "I4_1/amd", "property": "relaxed structure and ground state", "method": {"name": "BEEF-vdW", "program": "VASP 6.6.1", "in_general": "The crystal is relaxed with density functional theory in VASP, a plane-wave PAW code, using BEEF-vdW, a nonlocal van der Waals functional that was trained on molecules, solids and surfaces, with spin. DFT starts from a learned potential's guess (PET-MAD or PET-OMat) where that lies near the starting structure, and from the starting structure too where the guess goes far. A few collinear magnetic orders are tried wherever a moment survives, and the relaxation keeps the starting symmetry unless such an order lowers it. All this is at 0 K, for perfectly ordered crystals, without zero-point energy, spin–orbit coupling or a Hubbard U. VASP gives the energies, forces and stresses, and our own optimiser moves the atoms and the cell, with the stress corrected for the finite cutoff.", "caveats": ["Spin–orbit coupling, which is left out, may narrow this gap. In our tests on 266 insulators with bismuth, pooled over methods from PBE and r²SCAN to hybrids and G₀W₀, it took 0.45 eV off the gap in the median, and up to 1.7."]}, "structure": {"origin_choice": 2, "cell": {"a": 7.426, "c": 6.517}, "sites": [["Bi", "4a", 0, 0.75, 0.125], ["V", "4b", 0, 0.25, 0.375], ["O", "16h", 0, 0.0698, 0.207]], "relaxed_in": "BEEF-vdW", "starting_structure": "a measured one from the Crystallography Open Database", "before_relaxation": {"space_group": "I4_1/amd", "origin_choice": 2, "cell": {"a": 7.303, "c": 6.584}, "sites": [["Bi", "4a", 0, 0.75, 0.125], ["V", "4b", 0, 0.25, 0.375], ["O", "16h", 0, 0.072, 0.208]]}}, "values": {"volume_Å3_per_atom": 14.97, "density_g_per_cm3": 5.99, "formation_energy_eV_per_atom": -1.997, "band_gap_eV": 2.77, "least_direct_gap_eV": 2.77, "magnetic_order": "none"}, "measured": ["Measured at an unlisted temperature: a = 7.303 Å and c = 6.584 Å (Neues Jahrbuch für Mineralogie, Monatshefte, page 151, 1981; COD 9011741). The relaxed volume is 2.3% larger. In the measured cell, the relaxed fractional coordinates put every atom within 0.02 Å of its measured place."], "notes_on_the_results": {"notes": ["Relaxed BiVO₄: space group I4_1/amd, 12 atoms in the primitive cell, 14.97 Å³ per atom, 5.99 g/cm³", "Neighbours: Bi has 8 O (4 at 2.43 and 4 at 2.54 Å) [distorted BiO₈ triangular dodecahedron]. V has 4 O at 1.73 Å [VO₄ tetrahedron, angles 101 to 114°]. O has 1 V at 1.73 Å and 2 Bi at 2.43 and 2.54 Å. The shortest Bi–V distance is 3.26 Å.", "Formation energy: −1.997 eV per atom, from rhombohedral Bi (space group R-3m), bcc V (space group Im-3m) and O₂ molecules.", "Magnetism: no moments survive from a start with parallel spins.", "Band gap (BEEF-vdW): 2.77 eV, direct, at a point near k = (0.02, 0, 0.65). Spin–orbit coupling, which is left out, may narrow this gap. In our tests on 266 insulators with bismuth, pooled over methods from PBE and r²SCAN to hybrids and G₀W₀, it took 0.45 eV off the gap in the median, and up to 1.7. Here k is in the reciprocal axes of the conventional cell."]}, "run_times": {"this_calculation": ["VASP, BEEF-vdW single point, 2 runs (12 atoms): 52 s (3×3×3 k-mesh, spin-polarised, light settings) and 62 s (5×5×5 k-mesh) on 16 vCPUs.", "The learned potential PET-OMat, finite-difference Hessian to precondition DFT's relaxation (12 atoms): 7 s on 4 vCPUs (AMD EPYC).", "VASP, BEEF-vdW relaxation (12 atoms, 3×3×3 k-mesh, 4 steps): 1.9 min on 16 vCPUs (AMD EPYC).", "VASP, BEEF-vdW single point with band energies (12 atoms, 45 k-points, bands at 203 k-points): 10 min on 16 vCPUs (AMD EPYC).", "Together these used 3.8 vCPU-hours."]}}